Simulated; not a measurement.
{"formula": "OsBr4", "space_group": "Pbca", "property": "effective masses", "method": {"name": "r²SCAN+rVV10 without spin–orbit coupling or phonons, as the bare bands' conductivity masses, averaged over each edge's carriers at 300 K", "program": "The DFT code and BoltzTraP2 26.3.1"}, "notes": ["A carrier's mass is the harmonic mean over directions.", "The distance to the next band is the least at one k-point, among the states within 0.1 eV of the edge.", "Spin–orbit coupling on its heavy atoms can change the masses markedly.", "The moments are held in their order, which a real crystal may have lost at 300 K. Another order, even of nearly the same energy, can halve or double a heavy mass.", "Values are capped at 50 mₑ. A heavier mass is only rough, and the interpolation's noise can make it far too light.", "Coordinates of k are in the reciprocal axes of the conventional cell.", "The remaining notes are on the crystal's structure and ground state.", "A real form can lie above another if it is made at high pressure or temperature. DFT can also misrank two forms, as r²SCAN puts rutile above anatase, and hcp Co above bcc.", "The ground state's band edges weren't searched for again with spin–orbit coupling, so its gap with that may be too wide. The ground state's two gaps alone don't show whether spin–orbit coupling has inverted the bands.", "Without a U, the gap in r²SCAN+rVV10 of a compound with moments on an open d shell can be several times too narrow.", "The magnetic orders were compared without spin–orbit coupling, which is strong on Os, and can change which is lowest.", "r²SCAN+rVV10 can choose the wrong magnetic order, or give one to a crystal that really has none."], "caution": "Some of these results are doubtful; see the notes after them.", "values": {"electron_mass_mₑ": 8.3, "electron_masses_by_direction_mₑ": {"along a": 3.0, "along b": "over 50", "along c": "over 50"}, "electron_density_of_states_mass_mₑ": 9.1, "effective_density_of_conduction_states_at_300_K_per_cm3": 6.9e+20, "conduction_bottom_at": "zone-boundary point k = (0, 0.5, 0.5)", "distance_to_the_next_conduction_band_of_its_spin_eV": 0.0, "hole_mass_mₑ": 6.7, "hole_masses_by_direction_mₑ": {"along a": 3.2, "along c": 10, "along b": 27}, "hole_density_of_states_mass_mₑ": 6.3, "effective_density_of_valence_states_at_300_K_per_cm3": 3.9e+20, "valence_top_at": "Γ", "distance_to_the_next_valence_band_of_its_spin_eV": 0.0}, "structure": {"cell": {"a": 6.308, "b": 12.013, "c": 14.589}, "sites": [["Os", "8c", 0.0887, 0.1318, 0.1819], ["Br", "8c", 0.0583, 0.7539, 0.4294], ["Br", "8c", 0.0749, 0.7447, 0.1889], ["Br", "8c", 0.2364, 0.5146, 0.3096], ["Br", "8c", 0.2457, 0.0075, 0.0693]], "relaxed_in": "r²SCAN+rVV10", "starting_structure": "a calculated one from the Materials Project"}, "ground_state": {"method": "r²SCAN+rVV10", "program": "dft", "energy_above_hull_meV_per_atom": 32, "magnetic_order": "antiferromagnetic"}, "notes_on_the_results": {"notes": ["The conduction band comes within 0.02 eV of its bottom at Γ too.", "Electrons, whose edge lies at the zone-boundary point k = (0, 0.5, 0.5): 2.97 mₑ along a, 63 along b and 92 along c, with a harmonic mean of 8.27. Their band comes within 0.02 eV of that edge at Γ, where the gap counts as direct. Their density-of-states mass, with all bands and valleys, is 9.15 mₑ. Two bands of one spin meet at the edge, to within 5 meV.", "The gap of these bands, 0.18 eV, is well under HSE06's, 0.96, so their edges may be other states than the real ones, or have other shapes.", "The remaining notes are on the crystal's structure and ground state.", "The crystal lies 32 meV per atom above another structure of this formula, one built by analogy with a form of OsCl₄, in space group Cmmm.", "By the formula's charges, its Os has four 5d electrons, and in an octahedron spin–orbit coupling usually leaves such an ion with no moment (J = 0). So the real crystal may well have no moments on Os, and no order of them. In our tests K₂OsBr₆ and Ba₂YIrO₆ kept their moments even with the coupling, though both are really non-magnetic (Warzanowski et al., doi:10.1103/PhysRevB.108.125120, 2023; and Hammerath et al., arXiv:1707.06027, 2017)."], "on_the_method": {"known_error": "We have no test on magnets or on bands as narrow as its electrons' and holes', whose masses depend strongly on the functional, and whose real carriers often hop as small polarons."}}, "run_times": {"this_property": ["r²SCAN+rVV10 single point with band energies, 7 runs (40 atoms, 40 k-points, spin-polarised): from 82 s (bands at 24 k-points) to 6.8 min (bands at 160 k-points) on 16 vCPUs, summing to 28 min.", "BoltzTraP2, band interpolation and Boltzmann transport (40 atoms, 30 bands, 345 irreducible k-points): 5 s on 4 vCPUs (Intel Xeon).", "Together these used 7.5 vCPU-hours."]}}